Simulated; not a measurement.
{"series": "Responses to fields and strains: Hf0.5Zr0.5O2 with 1 X on cation sites and 1 anion vacancy, in a cell of 32 formula units, as a (111) film at +2% strain", "what_changes": "the element X", "about": "These values are gathered from the members' own records, and the series may have further members that aren't given here. A pair of members is compared in the methods that have both. The methods disagree on it if two put it in opposite orders, each by more than any stated margin, and it's otherwise too close to tell if one is within that margin. Signs are counted likewise. A percentage is null where the mean size is within the margin. Agreement between methods doesn't show that they're right.", "quantities": [{"quantity": "the polar phase's static permittivity normal to the film", "methods_and_checks": ["DFT, for one domain at 0 K, from structures that the learned potential PET-MAD proposed. Each functional has its own relaxations. Against measurements, the static permittivity of stress-free cells in r²SCAN+rVV10 had errors of −31 to +145% (8 values) in HfO2 and its alloys and −11 to +27% (6 values) in ZrO2 and its alloys."], "members": [{"member": "Sr", "r²SCAN+rVV10": 24.4, "r²SCAN": 25.2, "PBEsol": 25.7, "LDA": 24.6}, {"member": "Mg", "r²SCAN+rVV10": 24.4, "r²SCAN": 24.8, "PBEsol": 25.7, "LDA": 25.6}, {"member": "Ca", "r²SCAN+rVV10": 25.0, "r²SCAN": 25.5, "PBEsol": 26.1, "LDA": 26.3}, {"member": "Ba", "r²SCAN+rVV10": 23.9, "r²SCAN": 24.9, "PBEsol": 25.3, "LDA": 23.7}, {"member": "Be", "r²SCAN+rVV10": 26.2, "r²SCAN": 27.5, "PBEsol": 28.2, "LDA": 24.9}, {"member": "Zn", "r²SCAN+rVV10": 24.3, "r²SCAN": 24.8, "PBEsol": 25.6, "LDA": 25.1}], "agreement": {"margin": 0.2, "all methods": {"on_each_member's_sign": {"agree": 6, "disagree": 0}, "on_each_pair's_order": {"agree": 7, "disagree": 4, "too_close_to_tell": 4}}, "r²SCAN against r²SCAN+rVV10": {"on_each_member's_sign": {"agree": 6, "disagree": 0}, "on_each_pair's_order": {"agree": 10, "disagree": 0, "too_close_to_tell": 5}, "mean_difference": 0.75, "mean_absolute_difference_as_percent_of_the_mean_size": 3.0, "mean_absolute_difference_in_changes_between_members_as_percent_of_their_mean_size": 46.3}, "PBEsol against r²SCAN+rVV10": {"on_each_member's_sign": {"agree": 6, "disagree": 0}, "on_each_pair's_order": {"agree": 12, "disagree": 0, "too_close_to_tell": 3}, "mean_difference": 1.4, "mean_absolute_difference_as_percent_of_the_mean_size": 5.7, "mean_absolute_difference_in_changes_between_members_as_percent_of_their_mean_size": 35.3}, "LDA against r²SCAN+rVV10": {"on_each_member's_sign": {"agree": 6, "disagree": 0}, "on_each_pair's_order": {"agree": 9, "disagree": 2, "too_close_to_tell": 4}, "mean_difference": 0.333, "mean_absolute_difference_as_percent_of_the_mean_size": 3.4, "mean_absolute_difference_in_changes_between_members_as_percent_of_their_mean_size": 130.9}}}, {"quantity": "the polar phase's e33, in C/m²", "methods_and_checks": ["DFT, for one domain at 0 K, from structures that the learned potential PET-MAD proposed. Each functional has its own relaxations. Signs are for an axis along the polarisation, as counted from the fluorite structure. This quantity wasn't checked against measurements in HfO2 or ZrO2."], "members": [{"member": "Sr", "r²SCAN+rVV10": -1.37, "r²SCAN": -1.36, "PBEsol": -1.27, "LDA": -1.35}, {"member": "Mg", "r²SCAN+rVV10": -1.22, "r²SCAN": -1.27, "PBEsol": -1.17, "LDA": -1.12}, {"member": "Ca", "r²SCAN+rVV10": -1.2, "r²SCAN": -1.18, "PBEsol": -1.14, "LDA": -1.14}, {"member": "Ba", "r²SCAN+rVV10": -1.46, "r²SCAN": -1.51, "PBEsol": -1.38, "LDA": -1.42}, {"member": "Be", "r²SCAN+rVV10": -1.09, "r²SCAN": -1.1, "PBEsol": -1.03, "LDA": -1.07}, {"member": "Zn", "r²SCAN+rVV10": -1.25, "r²SCAN": -1.28, "PBEsol": -1.2, "LDA": -1.17}], "agreement": {"margin": 0.015, "all methods": {"on_each_member's_sign": {"agree": 6, "disagree": 0}, "on_each_pair's_order": {"agree": 13, "disagree": 1, "too_close_to_tell": 1}}, "r²SCAN against r²SCAN+rVV10": {"on_each_member's_sign": {"agree": 6, "disagree": 0}, "on_each_pair's_order": {"agree": 14, "disagree": 0, "too_close_to_tell": 1}, "mean_difference": -0.0183, "mean_absolute_difference_as_percent_of_the_mean_size": 2.2, "mean_absolute_difference_in_changes_between_members_as_percent_of_their_mean_size": 23.0}, "PBEsol against r²SCAN+rVV10": {"on_each_member's_sign": {"agree": 6, "disagree": 0}, "on_each_pair's_order": {"agree": 15, "disagree": 0}, "mean_difference": 0.0667, "mean_absolute_difference_as_percent_of_the_mean_size": 5.3, "mean_absolute_difference_in_changes_between_members_as_percent_of_their_mean_size": 14.2}, "LDA against r²SCAN+rVV10": {"on_each_member's_sign": {"agree": 6, "disagree": 0}, "on_each_pair's_order": {"agree": 14, "disagree": 1}, "mean_difference": 0.0533, "mean_absolute_difference_as_percent_of_the_mean_size": 4.2, "mean_absolute_difference_in_changes_between_members_as_percent_of_their_mean_size": 25.1}}}, {"quantity": "the polar phase's d33 with its plane clamped, in pm/V", "methods_and_checks": ["DFT, for one domain at 0 K, from structures that the learned potential PET-MAD proposed. Each functional has its own relaxations. Signs are for an axis along the polarisation, as counted from the fluorite structure. This quantity wasn't checked against measurements in HfO2 or ZrO2."], "members": [{"member": "Sr", "r²SCAN+rVV10": -1.07, "r²SCAN": -1.46, "PBEsol": -0.87, "LDA": -0.01}, {"member": "Mg", "r²SCAN+rVV10": 0.47, "r²SCAN": -0.37, "PBEsol": 0.59, "LDA": 2.88}, {"member": "Ca", "r²SCAN+rVV10": 0.38, "r²SCAN": -0.23, "PBEsol": 0.38, "LDA": 2.68}, {"member": "Ba", "r²SCAN+rVV10": -1.75, "r²SCAN": -2.28, "PBEsol": -1.53, "LDA": -0.99}, {"member": "Be", "r²SCAN+rVV10": 2.25, "r²SCAN": 2.63, "PBEsol": 3.16, "LDA": 1.51}, {"member": "Zn", "r²SCAN+rVV10": 0.22, "r²SCAN": -0.44, "PBEsol": 0.33, "LDA": 2.0}], "agreement": {"margin": 0.05, "all methods": {"on_each_member's_sign": {"agree": 2, "disagree": 3, "too_close_to_tell": 1}, "on_each_pair's_order": {"agree": 10, "disagree": 4, "too_close_to_tell": 1}}, "r²SCAN against r²SCAN+rVV10": {"on_each_member's_sign": {"agree": 3, "disagree": 3}, "on_each_pair's_order": {"agree": 14, "disagree": 1}, "mean_difference": -0.442, "mean_absolute_difference_as_percent_of_the_mean_size": 55.5, "mean_absolute_difference_in_changes_between_members_as_percent_of_their_mean_size": 28.2}, "PBEsol against r²SCAN+rVV10": {"on_each_member's_sign": {"agree": 6, "disagree": 0}, "on_each_pair's_order": {"agree": 14, "disagree": 0, "too_close_to_tell": 1}, "mean_difference": 0.26, "mean_absolute_difference_as_percent_of_the_mean_size": 25.4, "mean_absolute_difference_in_changes_between_members_as_percent_of_their_mean_size": 20.0}, "LDA against r²SCAN+rVV10": {"on_each_member's_sign": {"agree": 5, "disagree": 0, "too_close_to_tell": 1}, "on_each_pair's_order": {"agree": 12, "disagree": 3}, "mean_difference": 1.26, "mean_absolute_difference_as_percent_of_the_mean_size": 147.4, "mean_absolute_difference_in_changes_between_members_as_percent_of_their_mean_size": 85.1}}}, {"quantity": "the tetragonal phase's static permittivity normal to the film, with its fourfold axis at about 55° to the film's normal", "methods_and_checks": ["DFT, for one domain at 0 K, from structures that the learned potential PET-MAD proposed. Each functional has its own relaxations. Against measurements, the static permittivity of stress-free cells in r²SCAN+rVV10 had errors of −31 to +145% (8 values) in HfO2 and its alloys and −11 to +27% (6 values) in ZrO2 and its alloys."], "members": [{"member": "Sr", "note": "In every method the tetragonal cell has distorted with the cell's own period, and only 44 to 74% of the Hf and Zr that could have eight bonds keep them. That can halve its permittivity.", "r²SCAN+rVV10": 33.3, "PBEsol": 37.6, "LDA": 28.8}, {"member": "Mg", "note": "In every method the tetragonal cell has distorted with the cell's own period, and only 29 to 37% of the Hf and Zr that could have eight bonds keep them. That can halve its permittivity.", "r²SCAN+rVV10": 27.0, "r²SCAN": 27.6, "PBEsol": 28.3, "LDA": 26.4}, {"member": "Ca", "note": "In every method the tetragonal cell has distorted with the cell's own period, and only 44 to 59% of the Hf and Zr that could have eight bonds keep them. That can halve its permittivity. The tetragonal phase's ions don't respond linearly to fields of ±1 MV/cm in r²SCAN+rVV10, so its linear values may hold only for much smaller ones.", "r²SCAN+rVV10": 30.6, "r²SCAN": 40.6, "PBEsol": 31.4, "LDA": 28.2}, {"member": "Ba", "note": "In every method the tetragonal cell has distorted with the cell's own period, and only 15 to 26% of the Hf and Zr that could have eight bonds keep them. That can halve its permittivity.", "r²SCAN+rVV10": 25.6, "r²SCAN": 26.4, "PBEsol": 27.1, "LDA": 26.3}, {"member": "Be", "note": "In every method the tetragonal cell has distorted with the cell's own period, and only 37 to 41% of the Hf and Zr that could have eight bonds keep them. That can halve its permittivity.", "r²SCAN+rVV10": 24.9, "r²SCAN": 25.4, "PBEsol": 26.2, "LDA": 24.6}, {"member": "Zn", "note": "In every method the tetragonal cell has distorted with the cell's own period, and only 33 to 59% of the Hf and Zr that could have eight bonds keep them. That can halve its permittivity.", "r²SCAN+rVV10": 30.3, "r²SCAN": 30.2, "PBEsol": 28.3, "LDA": 26.6}], "agreement": {"margin": 0.3, "all methods": {"on_each_member's_sign": {"agree": 6, "disagree": 0}, "on_each_pair's_order": {"agree": 11, "disagree": 0, "too_close_to_tell": 4}}, "PBEsol against r²SCAN+rVV10": {"on_each_member's_sign": {"agree": 6, "disagree": 0}, "on_each_pair's_order": {"agree": 13, "disagree": 0, "too_close_to_tell": 2}, "mean_difference": 1.2, "mean_absolute_difference_as_percent_of_the_mean_size": 6.5, "mean_absolute_difference_in_changes_between_members_as_percent_of_their_mean_size": 55.7}, "LDA against r²SCAN+rVV10": {"on_each_member's_sign": {"agree": 6, "disagree": 0}, "on_each_pair's_order": {"agree": 11, "disagree": 0, "too_close_to_tell": 4}, "mean_difference": -1.8, "mean_absolute_difference_as_percent_of_the_mean_size": 7.1, "mean_absolute_difference_in_changes_between_members_as_percent_of_their_mean_size": 63.0}, "r²SCAN against r²SCAN+rVV10": {"on_each_member's_sign": {"agree": 5, "disagree": 0}, "on_each_pair's_order": {"agree": 9, "disagree": 0, "too_close_to_tell": 1}, "mean_difference": 2.36, "mean_absolute_difference_as_percent_of_the_mean_size": 8.7, "mean_absolute_difference_in_changes_between_members_as_percent_of_their_mean_size": 127.3}}}, {"quantity": "the monoclinic phase's static permittivity normal to the film, with its long axis (when stress-free) at about 55° to the film's normal, its twofold axis at about 55° to the film's normal and the normal within its obtuse angle", "methods_and_checks": ["DFT, for one domain at 0 K, from structures that the learned potential PET-MAD proposed. Each functional has its own relaxations. Against measurements, the static permittivity of stress-free cells in r²SCAN+rVV10 had errors of −31 to +145% (8 values) in HfO2 and its alloys and −11 to +27% (6 values) in ZrO2 and its alloys."], "members": [{"member": "Sr", "r²SCAN+rVV10": 20.9, "r²SCAN": 21.3, "PBEsol": 21.7, "LDA": 20.4}, {"member": "Mg", "r²SCAN+rVV10": 20.5, "r²SCAN": 20.9, "PBEsol": 21.3, "LDA": 20.2}, {"member": "Ca", "r²SCAN+rVV10": 20.5, "r²SCAN": 20.9, "PBEsol": 21.3, "LDA": 20.1}, {"member": "Ba", "r²SCAN+rVV10": 21.1, "r²SCAN": 21.5, "PBEsol": 21.9, "LDA": 20.7}, {"member": "Be", "r²SCAN+rVV10": 19.8, "r²SCAN": 20.2, "PBEsol": 20.7, "LDA": 19.5}, {"member": "Zn", "r²SCAN+rVV10": 20.9, "r²SCAN": 21.3, "PBEsol": 21.7, "LDA": 20.6}], "agreement": {"margin": 0.2, "all methods": {"on_each_member's_sign": {"agree": 6, "disagree": 0}, "on_each_pair's_order": {"agree": 10, "disagree": 0, "too_close_to_tell": 5}}, "r²SCAN against r²SCAN+rVV10": {"on_each_member's_sign": {"agree": 6, "disagree": 0}, "on_each_pair's_order": {"agree": 11, "disagree": 0, "too_close_to_tell": 4}, "mean_difference": 0.4, "mean_absolute_difference_as_percent_of_the_mean_size": 1.9, "mean_absolute_difference_in_changes_between_members_as_percent_of_their_mean_size": 0.0}, "PBEsol against r²SCAN+rVV10": {"on_each_member's_sign": {"agree": 6, "disagree": 0}, "on_each_pair's_order": {"agree": 11, "disagree": 0, "too_close_to_tell": 4}, "mean_difference": 0.817, "mean_absolute_difference_as_percent_of_the_mean_size": 4.0, "mean_absolute_difference_in_changes_between_members_as_percent_of_their_mean_size": 6.2}, "LDA against r²SCAN+rVV10": {"on_each_member's_sign": {"agree": 6, "disagree": 0}, "on_each_pair's_order": {"agree": 10, "disagree": 0, "too_close_to_tell": 5}, "mean_difference": -0.367, "mean_absolute_difference_as_percent_of_the_mean_size": 1.8, "mean_absolute_difference_in_changes_between_members_as_percent_of_their_mean_size": 17.3}}}]}